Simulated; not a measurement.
{"formula": "Zn2SnSiAs4", "space_group": "I-4", "property": "point defect", "of": {"defect": "Si vacancy"}, "method": {"name": "HSE06 supercell at one k-point, with the atoms held where r²SCAN left them after a search in PBEsol, and corrected for its size", "program": "VASP 6.6.1, with our DFT code for the band gap and the permittivities, and pydefect 0.10.1 for the correction", "known_error": "This sort of defect wasn't checked systematically, but donors' levels deeper than 0.1 eV were 0.3 eV from measured ones on average, and anion vacancies' 0.5 eV."}, "notes": ["Charges from +2 to −4 were calculated, in a supercell of 48 atoms whose images lie 10.7 Å apart. There, at one mean-value k-point, away from Γ, VASP relaxed 36 defect structures with PBEsol, and then, with r²SCAN, the best at each charge that the defect held. A relaxation stops, often at its first step in the second functional, once it is predicted to gain under 4 meV more in the first or 8 meV in the second, and that gain is counted. One that runs out of steps may have up to 50 meV left. The size correction (after Kumagai and Oba) uses a static permittivity of 14.0 to 14.2 by axis.", "At a charge of −2 or above, the vacancy's holes can bond the anions around it in many ways. So further starting structures brought those anions together, or moved one towards the empty site. The most promising new structures, if any, were also relaxed in r²SCAN, and count where it finds them clearly lower. A still lower one isn't ruled out."], "caution": "Some of these results are doubtful; see the notes after them.", "structure": {"cell": {"a": 5.733, "c": 11.356}, "sites": [["Zn", "2a", 0, 0, 0], ["Zn", "2c", 0, 0.5, 0.25], ["Sn", "2b", 0, 0, 0.5], ["Si", "2d", 0, 0.5, 0.75], ["As", "8g", 0.2297, 0.2454, 0.8672]], "relaxed_in": "r²SCAN", "starting_structure": "a calculated one from the Open Quantum Materials Database"}, "values": {"host_band_gap_eV": 1.36, "stable_charges": [0], "further_charges_may_be_stable": true, "transition_levels": []}, "ground_state": {"method": "r²SCAN", "program": "our DFT code", "energy_above_hull_meV_per_atom": 7, "magnetic_order": "none"}, "notes_on_the_results": {"notes": ["VASP then ran HSE06 on seven of the defect's structures and on the perfect cell, with the atoms held. Those are the states that were stable in r²SCAN or might become so, and the hybrid hasn't tested any other charge. The valence-band top is the perfect cell's highest level, moved by r²SCAN's step from its k-point to the true top, and the gap of 1.4 eV is HSE06's by our DFT code. These values leave out spin–orbit coupling, which narrows the ground state's gap by 0.10 eV.", "The study in r²SCAN has these doubts. The closed shell at a charge of −2 came out unstable beside a stable open one, from whose structure it wasn't started. So a lower form or spin of it may have been missed, and its energy and levels aren't settled. The closed shell at a charge of −4 didn't come out stable, but may be, since in r²SCAN the size correction and the valence-band top's move to HSE06's come to over two thirds of its level's height. The hybrid ran only on its structures, so a level beside a charge of −2 isn't settled here either.", "A carrier is widely spread in the hybrid. In so small a cell its exchange with itself and the size correction then make its level too deep, so that isn't settled.", "A charge of +1 isn't counted, since its last carriers are probably the band's own, which only so small a cell holds near the defect.", "As the Fermi level rises through the gap, the defect's charge seems to go from +1 to 0. (+1/0) isn't settled, and came out 0.13 eV above the valence-band top and 1.23 eV below the conduction-band bottom. No negative state was found to be stable in the gap (though the crossing (0/−2) lies only 0.06 eV inside the conduction band).", "Counting from the valence-band top, the study from r²SCAN's energies, in the same gap, has (0/−3) at 1.25 eV. Not all of that study's levels are settled.", "At a charge of 0, one As atom nearby moves 2.2 Å, into the empty site, and then has 3 As at 2.48 Å. At a charge of +1, with one unpaired electron and 44% of the atoms' spin on one Sn and two As, one As atom nearby moves 2.2 Å, into the empty site, and then has 3 As at 2.47 Å.", "At a charge of +1 a carrier has a wide orbital, which in so small a cell gains up to 0.12 eV too much by exchange with itself, so it may be bound that much less.", "At a charge of 0 and +1 it has in effect become As on Si's site beside a vacancy of As. No barrier to that change was calculated, so a plain vacancy may persist, with other levels. Only the nearest neighbours are listed, so longer bonds may be left out.", "The remaining notes are on the crystal's structure and ground state.", "At its size, the gap in r²SCAN is typically 20 to 40% too narrow, by our tests, and can be under half the real one."]}, "run_times": {"this_property": ["Our DFT code, r²SCAN single point (8 atoms, 4×4×4 k-mesh): 9 s on 4 vCPUs (AMD EPYC).", "Our DFT code, HSE06 single point with band energies (8 atoms, 75 k-points, bands at 3 k-points): 60 s on 16 vCPUs (AMD EPYC).", "Our DFT code, r²SCAN single point with band energies (8 atoms, 5×5×5 k-mesh, bands at 4 k-points): 12 s on 4 vCPUs (AMD EPYC).", "Our DFT code, r²SCAN DFPT Γ-point phonons, permittivity and Born charges with their ground state (8 atoms, 128 k-points, further k-points of its own for the field's response): 63 s on 16 vCPUs (AMD EPYC).", "pydefect, finite-size charge corrections, 42 runs: 2 to 4 s each on 4 vCPUs, summing to 90 s.", "Its runs, timed or not, include those on the perfect crystal, and the semilocal search for the defect's structures."]}}